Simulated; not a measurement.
{"formula": "Ca3Mg11", "space_group": "Immm", "property": "relaxed structure and formation energy", "method": {"name": "r²SCAN", "program": "dft", "known_error": "On alloys and other crystals with few anions or none in our tests, it missed measured formation enthalpies by 0.05 eV per atom and volumes by 1.5% on average. Its competing phases and elements may have used any of our builds. Put on one zero, their energies agreed within 0.13 meV per atom in nine of ten, but about one magnetic run in fifty ended in another state."}, "notes": ["A learned potential took the relaxation's first steps, and DFT finished it. No distortion of lower symmetry was looked for, except any that an order of spins or orbitals brings, so the crystal may be unstable against one.", "The hull is built from a list of measured and predicted phases of these elements, in the same method. Most of those were relaxed by a learned potential and then loosely by DFT, which in a few left the potential's cell as it was.", "The states at the Fermi level are averaged over about 0.1 eV.", "A label such as Ca1 counts that element's sites, in the structure's order.", "The formation energy is relative to fcc Ca and hcp Mg.", "Our list of phases has no other structure of this formula, so none was compared."], "values": {"formation_energy_eV_per_atom": -0.004, "energy_above_hull_meV_per_atom": 81, "cohesive_energy_eV_per_atom": 1.79, "band_gap_eV": 0.0, "states_at_fermi_level_per_eV_per_atom": 0.57, "unenhanced_sommerfeld_coefficient_mJ_per_K2_per_mol_of_atoms": 1.34, "density_g_per_cm3": 1.68, "volume_Å3_per_atom": 27.31, "magnetic_order": "none", "dimensions_of_bonding": 3, "is_polar": false, "nearest_neighbours_Å": {"Mg–Mg": 2.92, "Ca–Mg": 3.48}, "neighbours": {"Ca1": "16 Mg (4 at 3.48, 8 at 3.83 and 4 at 4.17 Å) and 2 Ca at 4.31 Å", "Ca2": "16 Mg at 3.48 to 3.93 Å and 1 Ca at 4.31 Å", "Mg1": "8 Mg (4 at 2.92 and 4 at 3.13 Å) and 4 Ca at 3.93 Å", "Mg2": "9 Mg (8 at 3.06 to 3.19 and 1 at 3.68 Å) and 2 Ca at 3.52 Å", "Mg3": "6 Mg at 2.92 to 3.19 Å and 4 Ca (1 at 3.48, 2 at 3.55 and 1 at 3.79 Å) [1 more Mg at 3.78 Å]", "Mg4": "5 Mg (2 at 2.97, 1 at 2.99 and 2 at 3.06 Å) and 5 Ca (2 at 3.48, 1 at 3.70 and 2 at 3.83 Å)"}, "lowest_mixture_of_other_formulas": [{"formula": "CaMg2", "space_group": "P6_3/mmc", "share_of_atoms": 0.643, "formation_energy_eV_per_atom": -0.131, "structure_is_from": "the Materials Project"}, {"formula": "Mg", "share_of_atoms": 0.357}], "energy_above_that_mixture_meV_per_atom": 81}, "structure": {"cell": {"a": 5.071, "b": 10.306, "c": 14.631}, "sites": [["Ca", "2a", 0, 0, 0], ["Ca", "4i", 0, 0, 0.2945], ["Mg", "2d", 0.5, 0, 0.5], ["Mg", "4h", 0, 0.1785, 0.5], ["Mg", "8l", 0, 0.2838, 0.1293], ["Mg", "8l", 0, 0.3552, 0.3324]], "relaxed_in": "r²SCAN", "before_relaxation": {"source": "a calculated one from the Alexandria database", "space_group": "Immm", "cell": {"a": 5.018, "b": 10.425, "c": 14.693}, "sites": [["Ca", "2a", 0, 0, 0], ["Ca", "4i", 0, 0, 0.2959], ["Mg", "2d", 0.5, 0, 0.5], ["Mg", "4h", 0, 0.1822, 0.5], ["Mg", "8l", 0, 0.2844, 0.1308], ["Mg", "8l", 0, 0.3577, 0.3334]]}}, "notes_on_the_results": {"notes": ["No moments survive from a start with parallel spins."]}, "run_times": {"relaxation_and_ground_state": ["The learned potential PET-MAD, first guess at the structure, which DFT may not use (14 atoms): 17 s on 4 vCPUs (AMD EPYC).", "r²SCAN single point, 2 runs (14 atoms): 24 s (96 k-points, light settings) and 47 s (45 k-points, spin-polarised) on 4 vCPUs (Intel Xeon).", "r²SCAN single point, 2 runs (14 atoms): 14 s (288 k-points) and 20 s (96 k-points, spin-polarised, light settings) on 16 vCPUs (Intel Xeon).", "r²SCAN relaxation, 2 runs (14 atoms): 11 s (135 k-points, 6 steps) and 15 s (288 k-points, 4 steps) on 16 vCPUs (AMD EPYC).", "r²SCAN single point with band energies (14 atoms, 135 k-points, bands at 114 k-points): 10 s on 16 vCPUs (AMD EPYC).", "Together these used 25 vCPU-minutes."]}}